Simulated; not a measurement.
{"formula": "KYGeS4", "space_group": "P2_1", "property": "Bader charges", "method": {"name": "r²SCAN+rVV10, with Bader's analysis of the density", "program": "our DFT code", "known_error": "In our tests on over 100 crystals, our DFT code's and VASP's mean charges of an element differed by 0.01 e in the median, and by about 0.3 e at most, in perchlorates, where our DFT code's match a calculation with all the electrons."}, "notes": ["A Bader charge is not an oxidation state: in a salt it's usually smaller, and in an alloy it also counts how the atoms share the space.", "Our own script averages the atoms' charges, and gives any maximum of the density on a bond between two like atoms of a non-metal or metalloid to those atoms.", "The remaining notes are on the crystal's structure and ground state.", "The gap in r²SCAN+rVV10 is typically 20 to 30% too narrow, by our tests."], "values": {"mean_charges_e": {"K": 0.85, "Y": 2.05, "Ge": 1.4, "S": -1.08}, "mean_basin_volumes_Å3": {"K": 21.6, "Y": 14.7, "Ge": 12.0, "S": 31.4}}, "structure": {"cell": {"a": 6.462, "b": 6.639, "c": 8.515, "beta": 107.81}, "sites": [["K", "2a", 0.2393, 0, 0.4375], ["Y", "2a", 0.2698, 0.0158, 0.9476], ["Ge", "2a", 0.2782, 0.4812, 0.1777], ["S", "2a", 0.0667, 0.4173, 0.9247], ["S", "2a", 0.0764, 0.4787, 0.3411], ["S", "2a", 0.4717, 0.7417, 0.7773], ["S", "2a", 0.4859, 0.752, 0.2057]], "relaxed_in": "r²SCAN+rVV10", "starting_structure": "a calculated one from the Materials Project"}, "ground_state": {"method": "r²SCAN+rVV10", "program": "our DFT code", "energy_above_hull_meV_per_atom": 0, "magnetic_order": "none"}, "run_times": {"this_property": ["Our DFT code, r²SCAN+rVV10 single point with Bader charges (14 atoms, 120 k-points): 18 s on 16 vCPUs (AMD EPYC)."]}}